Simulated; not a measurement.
{"formula": "RbLiCoI4", "space_group": "P2_1/m", "property": "relaxed structure and formation energy", "method": {"name": "r²SCAN+U+rVV10 (U = 2.3 eV on Co)", "program": "our DFT code", "known_error": "On oxides and halides with a U in our tests, it missed measured formation enthalpies by 0.03 eV per atom and volumes by 2% on average. Its competing phases and elements may have used any of our builds. Put on one zero, their energies agreed within 0.13 meV per atom in nine of ten, but about one magnetic run in fifty ended in another state."}, "notes": ["The values with spin–orbit coupling rest on a further run, with no atom moved and the spins started along c. All the others leave it out. In our tests on six compounds, our DFT code and VASP differed by 0.01 eV per atom on average in the coupling's effect on the formation energy.", "The hull is built from a list of measured and predicted phases of these elements, in the same method. Most of those were relaxed by a learned potential and then loosely by DFT, which in a few left the potential's cell as it was.", "The energies of the metals with a U, and of O₂, F₂ and Cl₂, each have a shift that is fitted to measured formation enthalpies.", "A label such as I1 counts that element's sites, in the structure's order.", "The formation energy is relative to bcc Rb, bcc Li, Co's fitted energy and solid I₂.", "Our list of phases has no other structure of this formula, so none was compared.", "In our tests on five chlorides and bromides, the gap in r²SCAN with a U was up to 1.5 eV too narrow.", "r²SCAN+U+rVV10 can choose the wrong magnetic order, or give one to a crystal that really has none."], "caution": "Some of these results are doubtful; see the notes after them.", "values": {"formation_energy_eV_per_atom": -0.982, "energy_above_hull_meV_per_atom": 31, "band_gap_eV": 2.04, "gap_is_direct": false, "least_direct_gap_eV": 2.06, "density_g_per_cm3": 4.22, "volume_Å3_per_atom": 37.03, "magnetic_order": "antiferromagnetic", "kind_of_order_is_decided_in_this_method": true, "net_moment_μB_per_formula_unit": 0.0, "formation_energy_with_spin_orbit_eV_per_atom": -0.967, "band_gap_with_spin_orbit_eV": 1.94, "dimensions_of_bonding": 3, "is_polar": false, "nearest_neighbours_Å": {"Co–I": 2.59, "Li–I": 2.76, "Rb–I": 3.67}, "neighbours": {"Rb": "9 I at 3.67 to 4.08 Å", "Li": "5 I (1 at 2.76, 2 at 2.99 and 2 at 3.02 Å) [distorted LiI₅ square pyramid]", "Co": "4 I (2 at 2.59 and 2 at 2.63 Å) [CoI₄ tetrahedron, angles 98 to 115°]", "I1": "1 Co at 2.59 Å and 4 Rb (1 at 3.67, 1 at 3.83 and 2 at 4.08 Å)", "I2": "1 Co at 2.59 Å, 1 Li at 2.76 Å and 1 Rb at 3.69 Å", "I3": "1 Co at 2.63 Å, 2 Li at 2.99 and 3.02 Å and 2 Rb at 3.86 and 3.91 Å"}, "shortest_distances_of_other_pairs_Å": {"Li–Co": 3.36}, "lowest_mixture_of_other_formulas": [{"formula": "Rb2CoI4", "space_group": "P2_1/m", "share_of_atoms": 0.5, "formation_energy_eV_per_atom": -1.127, "structure_is_from": "the Materials Project"}, {"formula": "LiI", "space_group": "Fm-3m", "share_of_atoms": 0.286, "formation_energy_eV_per_atom": -1.365, "structure_is_from": "the Materials Project"}, {"formula": "CoI2", "space_group": "P-3m1", "share_of_atoms": 0.214, "formation_energy_eV_per_atom": -0.276, "structure_is_from": "the Materials Project"}], "energy_above_that_mixture_meV_per_atom": 31}, "structure": {"cell": {"a": 6.841, "b": 8.013, "c": 9.842, "beta": 106.05}, "sites": [["Rb", "2e", 0.2694, 0.25, 0.4326], ["Li", "2e", 0.3562, 0.25, 0.9932], ["Co", "2e", 0.7086, 0.25, 0.8143], ["I", "2e", 0.8465, 0.25, 0.5943], ["I", "2e", 0.9859, 0.25, 0.0541], ["I", "4f", 0.4479, 0.003, 0.7878]], "relaxed_in": "r²SCAN+U+rVV10 (U = 2.3 eV on Co)", "before_relaxation": {"source": "a calculated one from the Alexandria database", "space_group": "P2_1/m", "cell": {"a": 6.505, "b": 8.214, "c": 10.798, "beta": 107.26}, "sites": [["Rb", "2e", 0.1882, 0.25, 0.3724], ["Li", "2e", 0.3985, 0.25, 0.9927], ["Co", "2e", 0.6648, 0.25, 0.7908], ["I", "2e", 0.7722, 0.25, 0.5804], ["I", "2e", 0.9745, 0.25, 0.002], ["I", "4f", 0.423, 0.0007, 0.796]]}}, "notes_on_the_results": {"notes": ["DFT reaches this structure both by itself and after a learned potential has taken the relaxation's first steps. No distortion of lower symmetry was looked for, except any that an order of spins or orbitals brings, so the crystal may be unstable against one.", "The crystal's relaxation moved far from the starting structure.", "Through its 5 I, Li shares edges with 2 Li and 1 Co, and corners with 3 Co. Through its 4 I, Co shares an edge with 1 Li, and corners with 3 Li. That count leaves out Rb.", "Occupations of the d shells' natural orbitals, out of 1 for each spin, with U = 2.3 eV on Co: Co, majority 1.00 × 5 and minority 0.99 × 2, 0.14 × 2, 0.12.", "The electrons with a U may settle in several states, and this is the lowest that a search found in this cell.", "The band gap is indirect, from the zone-boundary point k = (0, 0, 0.5) to the zone-boundary point k = (0.5, 0, −0.5). The least direct gap lies at the zone-boundary point k = (0, 0, 0.5). Here k is in the reciprocal axes of the conventional cell."]}, "run_times": {"relaxation_and_ground_state": ["The learned potential PET-OMat, first guess at the structure, which DFT may not use (14 atoms): 11 s on 4 vCPUs (Intel Xeon).", "Our DFT code, r²SCAN+U+rVV10 single point, 37 runs (spin-polarised): from 9 s (14 atoms, 24 k-points) to 45 s (28 atoms, 20 k-points, light settings) on 16 vCPUs, summing to 12 min.", "Our DFT code, r²SCAN+U+rVV10 single point, 18 runs (14 atoms, light settings): from 16 s (12 k-points) to 42 s (12 k-points, spin-polarised) on 4 vCPUs (Intel Xeon), summing to 9.6 min.", "Our DFT code, r²SCAN+U+rVV10 search for the lowest filling of the orbitals, 4 runs (14 atoms, 6 k-points, spin-polarised, light settings): 75 s to 4.6 min each on 4 vCPUs (Intel Xeon), summing to 11 min.", "Our DFT code, r²SCAN+U+rVV10 relaxation, 12 runs (14 atoms, spin-polarised): from 15 s (12 k-points, 2 steps) to 2.0 min (24 k-points, 10 steps) on 16 vCPUs (Intel Xeon), summing to 9.6 min.", "Our DFT code, r²SCAN+U+rVV10 single point with band energies, 3 runs (14 atoms, spin-polarised): from 16 s (12 k-points, bands at 12 k-points) to 87 s (72 k-points, bands at 88 k-points) on 16 vCPUs, summing to 3.0 min.", "Our DFT code, r²SCAN+U+rVV10+SOC single point with band energies (14 atoms, 12 k-points, bands at 12 k-points): 54 s on 16 vCPUs (Intel Xeon).", "Together these used 8.2 vCPU-hours."]}}